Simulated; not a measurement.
{"formula": "Mg3Cu8Ga", "space_group": "R3m", "property": "electric field gradients and quadrupole couplings", "method": {"name": "r²SCAN", "program": "dft", "known_error": "In our tests on 74 crystals, 83 quadrupole couplings of various elements lay typically 10% from the measured ones, and within 25% four times in five, though small ones can be far off."}, "notes": ["The gradients are for atoms at rest. Vzz is the tensor's principal value of largest size. A coupling is the size of eQVzz/h, for the isotope's tabulated quadrupole moment Q (Stone, IAEA, INDC(NDS)-0833, 2021). A site's number counts its element's sites in the structure's order."], "caution": "Some of these results are doubtful; see the notes after them.", "values": {"sites": {"Mg1": {"Vzz_1e21_V_per_m2": -0.23, "asymmetry": 0.0, "isotope": "25Mg", "quadrupole_coupling_size_MHz": 1.11, "highest_NQR_line_MHz": 0.333}, "Mg2": {"Vzz_1e21_V_per_m2": -0.2, "asymmetry": 0.0, "isotope": "25Mg", "quadrupole_coupling_size_MHz": 0.942, "highest_NQR_line_MHz": 0.282}, "Mg3": {"Vzz_1e21_V_per_m2": 0.15, "asymmetry": 0.0, "isotope": "25Mg", "quadrupole_coupling_size_MHz": 0.715, "highest_NQR_line_MHz": 0.214}, "Cu1": {"Vzz_1e21_V_per_m2": -6.44, "asymmetry": 0.0, "Vzz_axis": "along c", "isotope": "63Cu", "quadrupole_coupling_size_MHz": 34.3, "highest_NQR_line_MHz": 17.1}, "Cu2": {"Vzz_1e21_V_per_m2": -6.8, "asymmetry": 0.0, "Vzz_axis": "along c", "isotope": "63Cu", "quadrupole_coupling_size_MHz": 36.2, "highest_NQR_line_MHz": 18.1}, "Cu3": {"Vzz_1e21_V_per_m2": -6.5, "asymmetry": 0.14, "Vzz_axis": "at 34° to its shortest bond (to Cu)", "isotope": "63Cu", "quadrupole_coupling_size_MHz": 34.6, "highest_NQR_line_MHz": 17.3}, "Cu4": {"Vzz_1e21_V_per_m2": -6.66, "asymmetry": 0.08, "Vzz_axis": "at 34° to its shortest bond (to Cu)", "isotope": "63Cu", "quadrupole_coupling_size_MHz": 35.4, "highest_NQR_line_MHz": 17.7}, "Ga": {"Vzz_1e21_V_per_m2": null}}}, "structure": {"cell": {"a": 4.878, "c": 23.977}, "sites": [["Mg", "3a", 0, 0, 0], ["Mg", "3a", 0, 0, 0.1266], ["Mg", "3a", 0, 0, 0.5042], ["Cu", "3a", 0, 0, 0.3143], ["Cu", "3a", 0, 0, 0.8144], ["Cu", "9b", 0.1669, 0.8331, 0.3973], ["Cu", "9b", 0.1666, 0.8334, 0.898], ["Ga", "3a", 0, 0, 0.6275]], "relaxed_in": "r²SCAN", "starting_structure": "a calculated one from the Alexandria database"}, "ground_state": {"method": "r²SCAN", "program": "dft", "energy_above_hull_meV_per_atom": 46, "magnetic_order": "none"}, "notes_on_the_results": {"notes": ["In 10²¹ V/m², Vzz comes out as +0.45 (asymmetry 0.00) at Ga. That isn't given as a value, since it changes much with the k-points.", "By Löwdin's projections, Cu2's d orbitals hold 9.82 electrons, and dxy + dx²−y² − (dxz + dyz)/2 − dz² is +0.02, with z along the axis of Vzz; Cu3's d orbitals hold 9.81 electrons, and dxy + dx²−y² − (dxz + dyz)/2 − dz² is +0.02, with z along the axis of Vzz; Cu4's d orbitals hold 9.80 electrons, and dxy + dx²−y² − (dxz + dyz)/2 − dz² is +0.01, with z along the axis of Vzz. These counts move charge from anions to cations, so they compare only between sites with like neighbours, and to about 0.03 electron. A positive imbalance makes Vzz more positive, but uneven p orbitals, which aren't counted, often outweigh it.", "At Mg1, Mg2 and Mg3, a coarser mesh of k-points may change the gradient by up to a quarter, or by 0.04 × 10²¹ V/m² where it is small."]}, "run_times": {"this_property": ["r²SCAN single point with electric field gradients (12 atoms, 1,323 k-points): 29 s on 16 vCPUs (AMD EPYC).", "r²SCAN single point with electric field gradients (12 atoms, 500 k-points): 35 s on 4 vCPUs (AMD EPYC).", "r²SCAN single point (12 atoms, 500 k-points): 48 s on 4 vCPUs (AMD EPYC).", "Together these used 13 vCPU-minutes."]}}